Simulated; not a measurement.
{"formula": "YAl3(BO3)4", "space_group": "R32", "property": "point defect", "of": {"defect": "Al on Y's site"}, "method": {"name": "DD-RSH-CAM supercell at one k-point, with the atoms held where r²SCAN left them after a search in PBEsol, and corrected for its size", "program": "VASP 6.6.1, with our DFT code for the band gap and the permittivities, and pydefect 0.10.1 for the correction", "known_error": "This sort of defect wasn't checked systematically, but donors' levels deeper than 0.1 eV were 0.4 eV from measured ones on average, and anion vacancies' 0.2 eV."}, "notes": ["Charges from +2 to −2 were calculated, in a supercell of 120 atoms whose images lie 11.0 Å apart. There, at one mean-value k-point, away from Γ, VASP relaxed 15 defect structures with PBEsol, and then, with r²SCAN, the best at each charge that the defect held. A relaxation stops, often at its first step in the second functional, once it is predicted to gain under 4 meV more in the first or 8 meV in the second, and that gain is counted. One that runs out of steps may have up to 50 meV left. The size correction (after Kumagai and Oba) uses a static permittivity of 9.8 to 10.9 by axis.", "VASP then ran DD-RSH-CAM on four of the defect's structures and on the perfect cell, with the atoms held. Those are the states that were stable in r²SCAN or might become so, and the hybrid hasn't tested any other charge. The valence-band top is the perfect cell's highest level, moved by r²SCAN's step from its k-point to the true top, and the gap of 9.6 eV is DD-RSH-CAM's by our DFT code. DD-RSH-CAM's share of exact exchange falls from 100% at short range to 32% at long range, which is the inverse of the crystal's electronic permittivity, and is half way between at 0.3 Å.", "An electron that might trap itself beside it wasn't sought. This Al has its usual valence at a charge of 0, so at −2 the last electrons may be trapped on the host's atoms beside it. Only the nearest neighbours are listed, so longer bonds may be left out.", "The remaining notes are on the crystal's structure and ground state.", "The gap in r²SCAN is typically 20 to 30% too narrow, by our tests."], "caution": "Some of these results are doubtful; see the notes after them.", "structure": {"cell": {"a": 9.286, "c": 7.225}, "sites": [["Y", "3a", 0, 0, 0], ["Al", "9d", 0.4442, 0, 0], ["B", "3b", 0, 0, 0.5], ["B", "9e", 0.557, 0, 0.5], ["O", "9e", 0.1488, 0, 0.5], ["O", "9e", 0.4087, 0, 0.5], ["O", "18f", 0.0331, 0.816, 0.1881]], "relaxed_in": "r²SCAN", "starting_structure": "a calculated one from the Materials Project"}, "values": {"host_band_gap_eV": 9.64, "stable_charges": null, "transition_levels": [{"charges": "+1/0", "above_valence_band_eV": null, "below_conduction_band_eV": null}, {"charges": "0/-1", "above_valence_band_eV": 7.11, "below_conduction_band_eV": 2.53}, {"charges": "-1/-2", "above_valence_band_eV": 7.66, "below_conduction_band_eV": 1.97}]}, "ground_state": {"method": "r²SCAN", "program": "our DFT code", "energy_above_hull_meV_per_atom": 0, "magnetic_order": "none"}, "notes_on_the_results": {"notes": ["The study in r²SCAN has these doubts. A hole traps itself beside it by 0.95 eV, and in the perfect crystal by 1.00 eV, so the defect hardly binds it, and the energy and levels at a charge of +1 aren't counted. The hybrid ran only on its structures, so a level beside a charge of +1 isn't settled here either.", "As the Fermi level rises through the gap, the defect's charge seems to go from +1 to 0, then −1, then −2. (+1/0) isn't settled, and came out 2.00 eV above the valence-band top and 7.64 eV below the conduction-band bottom. (0/−1) lies 7.11 eV above the valence-band top and 2.53 eV below the conduction-band bottom. (−1/−2) lies 7.66 eV above the valence-band top and 1.97 eV below the conduction-band bottom.", "Counting from the valence-band top, the study from r²SCAN's energies, in HSE06's gap of 7.4 eV, has (+1/0) at 0.95 eV; (0/−1) at 6.12 eV; (−1/−2) at 6.75 eV. That puts (+1/0) 6.41 eV, (0/−1) 1.24 eV and (−1/−2) 0.62 eV below HSE06's conduction-band bottom. That study's energy at a charge of +1 isn't plain r²SCAN's, whose self-interaction tends to spread a carrier. The trapped hole's energy is taken from its orbital, as calculated in the same structure without that carrier. Not all of that study's levels are settled.", "At a charge of 0, it has 6 O at 2.06 to 2.11 Å, where Y had 6 O at 2.32 Å. At a charge of −1, with one unpaired electron and 63% of the atoms' spin on one Al, it has 3 O at 1.95 Å, where Y had 6 O at 2.32 Å (of which 3 O are now 2.76 Å away), and lies 0.5 Å off the site. At a charge of +1, with one unpaired electron and 74% of the atoms' spin on one O, it has 5 O at 1.89 to 2.06 Å, where Y had 6 O at 2.32 Å (of which 1 O is now 2.80 Å away), and lies 0.3 Å off the site, and one O atom has moved 0.8 Å towards the defect's site. At a charge of −2, it has 6 O at 2.48 to 2.54 Å and 5 B at 3.02 Å, where Y had 6 O at 2.32 Å and 5 B at 2.99 Å.", "At a charge of +1, DD-RSH-CAM leaves a force of 0.9 eV/Å, net of any in the perfect cell, on an atom, so that state might gain up to some tenths of an eV by relaxing. With self-interaction taken out, the study in r²SCAN traps a hole 0.95 eV from the valence-band top, at a charge of +1. Methods can differ by half an eV or more on such a carrier, even on one structure.", "In the study in r²SCAN, the last electron at a charge of −2 is bound hardly more deeply, if at all, than one that traps itself in the perfect crystal, which gains 1.07 eV with its self-interaction avoided. So it may belong or pass to the host, and that charge may not be stable. In our tests on nine oxides of Zn, Cd or main-group metals, DD-RSH-CAM's gap was always wider than the measured one, by 0.7 eV on average. So this gap may be too wide, and levels may lie nearer one edge or both than is given."]}, "run_times": {"this_property": ["Our DFT code, r²SCAN DFPT permittivity and Born charges with their ground state (20 atoms, 4×4×4 k-mesh, further k-points of its own for the field's response): 10 s on 16 vCPUs (AMD EPYC).", "Our DFT code, RPA@r²SCAN dielectric matrix at one q-point with its ground state (20 atoms, 4 k-points, 750 empty bands, 150 eV screening cutoff): 21 s on 16 vCPUs (AMD EPYC).", "Our DFT code, DD-RSH-CAM single point (20 atoms, 28 k-points): 16 s on 16 vCPUs (AMD EPYC 9R45).", "Our DFT code, DD-RSH-CAM's screened stand-in single point with band energies (20 atoms, 28 k-points, bands at 4 k-points): 45 s on 16 vCPUs (AMD EPYC).", "Our DFT code, r²SCAN single point (20 atoms, 4×4×4 k-mesh): 9 s on 4 vCPUs (AMD EPYC).", "Our DFT code, HSE06 single point with band energies (20 atoms, 28 k-points, bands at 4 k-points): 42 s on 16 vCPUs (AMD EPYC).", "Our DFT code, r²SCAN single point with band energies (20 atoms, 100 k-points, bands at 4 k-points): 10 s on 4 vCPUs (AMD EPYC).", "Our DFT code, r²SCAN DFPT Γ-point phonons, permittivity and Born charges with their ground state (20 atoms, 4×4×4 k-mesh, further k-points of its own for the field's response): 20 s on 16 vCPUs (AMD EPYC).", "pydefect, finite-size charge corrections, 23 runs: 2 to 4 s each on 4 vCPUs, summing to 56 s.", "Its runs, timed or not, include those on the perfect crystal, and the semilocal search for the defect's structures."]}}